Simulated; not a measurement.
{"formula": "AlP", "space_group": "F-43m", "property": "point defect", "of": {"defect": "interstitial Al"}, "method": {"name": "DD-RSH-CAM supercell at one k-point, with the atoms relaxed from where r²SCAN left them after a search in PBEsol, and corrected for its size, with r²SCAN's changes of energy in a larger supercell of 128 atoms", "program": "VASP 6.6.1, with our DFT code for the band gap and the permittivities, and pydefect 0.10.1 for the correction", "known_error": "This sort of defect wasn't checked systematically, but donors' levels deeper than 0.1 eV were 0.4 eV from measured ones on average, and anion vacancies' 0.2 eV; those tests had no larger supercell and no relaxation in the hybrid."}, "notes": ["Charges from +3 to −1 were calculated, in a supercell of 54 atoms whose images lie 11.6 Å apart. There, at one mean-value k-point, away from Γ, VASP relaxed twelve defect structures with PBEsol, and then, with r²SCAN, the best at each charge that the defect held. A relaxation stops, often at its first step in the second functional, once it is predicted to gain under 4 meV more in the first or 8 meV in the second, and that gain is counted. One that runs out of steps may have up to 50 meV left. The size correction (after Kumagai and Oba) uses a static permittivity of 9.5.", "Each charge's spin was chosen in PBEsol, at a k-point that splits degenerate levels, so a higher one may be the true one. Only the nearest neighbours are listed, so longer bonds may be left out.", "A shallow level's depth isn't the hybrid's own, since the model takes its mass and permittivity from the study in r²SCAN.", "The remaining notes are on the crystal's structure and ground state.", "The gap in r²SCAN is typically 20 to 30% too narrow, by our tests."], "structure": {"cell": {"a": 5.479}, "sites": [["Al", "4a", 0, 0, 0], ["P", "4c", 0.25, 0.25, 0.25]], "relaxed_in": "r²SCAN", "starting_structure": "a measured one from the Crystallography Open Database"}, "values": {"host_band_gap_eV": 2.5, "stable_charges": [3, 2, 1, 0], "transition_levels": [{"charges": "+3/+2", "above_valence_band_eV": 0.98, "below_conduction_band_eV": 1.53}, {"charges": "+2/+1", "above_valence_band_eV": 1.94, "below_conduction_band_eV": 0.57}, {"charges": "+1/0", "above_valence_band_eV": 2.45, "below_conduction_band_eV": 0.05, "kind": "shallow donor"}], "capture_of_a_carrier": {"charge_before": 2, "captures": "hole", "zero_phonon_line_eV": 0.98, "relaxation_energy_eV": 0.15, "mean_phonon_energy_meV": null, "huang_rhys_factor": null, "classical_barrier_to_nonradiative_capture_eV": null, "emission_peak_if_radiative_eV": 0.82, "emission_width_at_300_K_eV": 0.21}}, "ground_state": {"method": "r²SCAN", "program": "our DFT code", "energy_above_hull_meV_per_atom": 0, "magnetic_order": "none"}, "notes_on_the_results": {"notes": ["VASP then relaxed the perfect cell and six of the defect's structures in DD-RSH-CAM, on the same lattice. The perfect cell's atoms hardly moved. The valence-band top is the perfect cell's highest level, moved by r²SCAN's step from its k-point to the true top, and the gap of 2.5 eV is DD-RSH-CAM's by our DFT code. DD-RSH-CAM's share of exact exchange falls from 100% at short range to 14% at long range, which is the inverse of the crystal's electronic permittivity, and is half way between at 0.4 Å.", "With r²SCAN, VASP also relaxed the states that are stable or nearly so in a larger supercell, of 128 atoms whose images lie 15.5 Å apart, and corrected them likewise. That changed their energies by −0.15 eV at +3, −0.34 eV at +2 and −0.06 eV at +1. DD-RSH-CAM wasn't run in that cell, and its energies at those charges are given the same changes.", "As the Fermi level rises through the gap, the defect's charge goes from +3 to +2, then +1, then 0. (+3/+2) lies 0.98 eV above the valence-band top and 1.53 eV below the conduction-band bottom. (+2/+1) lies 1.94 eV above the valence-band top and 0.57 eV below the conduction-band bottom. (+1/0) is shallow: no deeper state of its electron was found, and a hydrogen-like model with a calculated band mass of 0.33 free-electron masses binds it by roughly 0.05 eV. No negative state was found to be stable in the gap.", "Counting from the valence-band top, the study from r²SCAN's energies, in HSE06's gap of 2.3 eV, has (+3/+2) at 1.09 eV; (+2/+1) unsettled at 1.63 eV; (+1/0) shallow, about 0.05 eV from the conduction-band bottom by a hydrogen-like model. That puts (+3/+2) 1.20 eV below HSE06's conduction-band bottom. That study's energy at a charge of +2 isn't plain r²SCAN's, whose self-interaction tends to spread a carrier. The trapped electron's energy is taken from its orbital, as calculated in the same structure without that carrier. Not all of that study's levels are settled.", "At a charge of +3, it has 4 P at 2.36 Å. At a charge of +2, with one unpaired electron and 38% of the atoms' spin on one Al, it has 4 P at 2.38 Å and 6 Al at 2.84 to 2.88 Å. At a charge of +1, it has 4 Al at 2.57 Å and 6 P at 2.67 to 2.77 Å.", "The defect's own relaxation in DD-RSH-CAM gained 0.01 eV at +3, 0.00 eV at +2, 0.01 eV at +1 and 0.01 eV at 0. With self-interaction taken out, the study in r²SCAN traps an electron 1.20 eV from the conduction-band bottom, at a charge of +2. Methods can differ by half an eV or more on such a carrier, even on one structure.", "At a charge of +2 the defect can capture a hole from the valence-band top, which frees 0.98 eV. The atoms then move, by 0.6 amu^½ Å in mass-weighted distance, and give 0.15 eV to phonons, so the emission peaks at 0.82 eV. Of that relaxation, 0.07 eV is the correction for the cell's size, mostly for the ions' polarisation beyond it. The motion and its forces are only those within the cell. They relax too little within the cell for the phonons' energy to be told from noise, but by a classical estimate the band is 0.21 eV wide at half its height at 300 K. As it came, that energy is 49 meV, for a Huang–Rhys factor of 3.1, which is only for information. The two states' parabolas cross 1.1 eV up, which is the classical barrier to capture without light. Any error in DD-RSH-CAM's gap passes into these energies. With so little relaxation the barrier can't be told from noise either. This hybrid's light wasn't checked against measurement.", "These further numbers aren't settled. A state at a charge of −1 isn't counted, since a carrier is held only weakly or loosely, and a distortion that wasn't calculated might trap it. If it is counted, then by DD-RSH-CAM's own states, at +3, +2, +1, 0 and −1, the uncounted state at a charge of −1 misses being stable by 0.64 eV. The energy of so spread an electron depends on the cell. At its one k-point, the perfect crystal's lowest empty level lies 0.69 eV above the conduction-band bottom, and the electron gains up to 0.24 eV by exchange with itself."]}, "run_times": {"this_property": ["Our DFT code, r²SCAN DFPT permittivity and Born charges with their ground state (2 atoms, 6×6×6 k-mesh, 6×6×6 k-mesh for the density and further k-points of its own for the field's response): 5 s on 4 vCPUs (AMD EPYC 9R45).", "Our DFT code, RPA@r²SCAN dielectric matrix at one q-point with its ground state (2 atoms, 2×2×2 k-mesh, 369 empty bands, 150 eV screening cutoff): 2 s on 4 vCPUs (AMD EPYC).", "Our DFT code, DD-RSH-CAM single point (2 atoms, 6×6×6 k-mesh): 4 s on 16 vCPUs (AMD EPYC).", "Our DFT code, DD-RSH-CAM's screened stand-in single point with band energies (2 atoms, 6×6×6 k-mesh, bands at 2 k-points): 6 s on 16 vCPUs (AMD EPYC).", "Our DFT code, r²SCAN single point (2 atoms, 6×6×6 k-mesh): 3 s on 4 vCPUs (Intel Xeon).", "Our DFT code, HSE06 single point with band energies (2 atoms, 6×6×6 k-mesh, bands at 2 k-points): 7 s on 16 vCPUs (Intel Xeon).", "Our DFT code, r²SCAN single point with band energies (2 atoms, 432 k-points, bands at 4 k-points): 3 s on 4 vCPUs (Intel Xeon).", "Our DFT code, r²SCAN DFPT Γ-point phonons, permittivity and Born charges with their ground state (2 atoms, 6×6×6 k-mesh, 6×6×6 k-mesh for the density and further k-points of its own for the field's response): 7 s on 4 vCPUs (Intel Xeon).", "pydefect, finite-size charge corrections, 29 runs: 2 to 3 s each on 4 vCPUs, summing to 65 s.", "Its runs, timed or not, include those on the perfect crystal, and the semilocal search for the defect's structures."]}}